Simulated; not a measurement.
{"formula": "K2CaPaS4", "space_group": "P2/m", "property": "effective masses", "method": {"name": "r²SCAN+rVV10 without spin–orbit coupling or phonons, as the bare bands' conductivity masses, averaged over each edge's carriers at 300 K", "program": "The DFT code and BoltzTraP2 26.3.1"}, "notes": ["A carrier's mass is the harmonic mean over directions.", "The distance to the next band is the least at one k-point, among the states within 0.1 eV of the edge.", "The moments are held in their order, which a real crystal may have lost at 300 K. Another order, even of nearly the same energy, can halve or double a heavy mass.", "Values are capped at 50 mₑ. A heavier mass is only rough, and the interpolation's noise can make it far too light.", "In reality an actinide's 5f bands are much changed by spin–orbit coupling and by correlation, which are left out, so the figures for any edge that is made of them are only a rough guide.", "The remaining notes are on the crystal's structure and ground state.", "Few compounds of Pa have been made, so a missing competing phase is likelier than usual.", "A partly filled 5f shell has several states in r²SCAN, and a calculation can end in one that is up to 0.1 eV per atom above the lowest, with another gap and another ranking of the magnetic orders.", "r²SCAN puts the filled 5f levels of protactinium too high and the empty ones too low, so the real gap may be much wider than r²SCAN's.", "With spin–orbit coupling a gap in r²SCAN+rVV10 is usually too narrow, so it needn't be nearer the real one than the gap without.", "r²SCAN+rVV10 can choose the wrong magnetic order, or give one to a crystal that really has none."], "caution": "Some of these results are doubtful; see the notes after them.", "structure": {"cell": {"a": 7.083, "b": 4.141, "c": 7.622, "beta": 108.1}, "sites": [["K", "1a", 0, 0, 0], ["K", "1e", 0.5, 0.5, 0], ["Ca", "1f", 0, 0.5, 0.5], ["Pa", "1g", 0.5, 0, 0.5], ["S", "2m", 0.2485, 0, 0.7051], ["S", "2n", 0.2735, 0.5, 0.2932]], "relaxed_in": "r²SCAN+rVV10", "starting_structure": "a calculated one from the Alexandria database"}, "values": {"electron_mass_mₑ": 3.9, "electron_masses_by_direction_mₑ": {"at 2° from [101]": 2.5, "along b": 3.5, "at 2° from [10−1]": 12}, "electron_density_of_states_mass_mₑ": 4.4, "effective_density_of_conduction_states_at_300_K_per_cm3": 2.3e+20, "distance_to_the_next_conduction_band_of_its_spin_eV": 0.13, "hole_mass_mₑ": "over 50", "hole_masses_by_direction_mₑ": {"at 4° from c": "over 50", "along b": "over 50", "at 4° from the normal to the bc plane": "over 50"}, "hole_density_of_states_mass_mₑ": 24, "effective_density_of_valence_states_at_300_K_per_cm3": 2.9e+21, "distance_to_the_next_valence_band_of_its_spin_eV": 2.02}, "ground_state": {"method": "r²SCAN+rVV10", "program": "dft", "energy_above_hull_meV_per_atom": 4, "magnetic_order": "antiferromagnetic"}, "notes_on_the_results": {"notes": ["Holes: 220 mₑ at 4° from c, 260 along b and 810 at 4° from the normal to the bc plane, with a harmonic mean of 310. Their density-of-states mass, with all bands and valleys, is 23.7 mₑ. At the edge's own wavevector, the next band of its spin lies 2.27 eV lower. Among the states within 0.1 eV of the edge, that vertical distance falls to about 2.02 eV.", "The gap of these bands, 0.74 eV, is well under HSE06's, 2.05, so their edges may be other states than the real ones, or have other shapes.", "The magnetic cell is twice as large as the crystal's primitive cell. That folds the bands, so the next band can be the same one, brought from another wavevector.", "The remaining notes are on the crystal's structure and ground state.", "The ground state's moments on protactinium are the spins alone, without the orbital moments that spin–orbit coupling brings. The real moments on protactinium, and their order, may be quite different, or they may vanish."], "on_the_method": {"known_error": "We have no test on magnets or on bands as narrow as its electrons' and holes', whose masses depend strongly on the functional, and whose real carriers often hop as small polarons."}}, "run_times": {"this_property": ["r²SCAN+rVV10 single point with band energies, 5 runs (16 atoms, 120 k-points, spin-polarised): from 69 s (bands at 46 k-points) to 3.9 min (bands at 286 k-points) on 16 vCPUs (Intel Xeon), summing to 13 min.", "BoltzTraP2, band interpolation and Boltzmann transport (16 atoms, 14 bands, 553 irreducible k-points): 4 s on 4 vCPUs (AMD EPYC).", "Together these used 3.5 vCPU-hours."]}}